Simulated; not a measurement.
{"formula": "BiFe2GaO6", "space_group": "C2/c", "property": "magnetocrystalline anisotropy and orbital moments", "method": {"name": "r²SCAN with spin–orbit coupling, in the projected form, by second variation, without the spins' canting", "program": "dft", "known_error": "On insulators with first-row d³ or high-spin d⁵ ions in our tests, it missed the measured anisotropy by up to 0.35 meV per magnetic atom. On eight of those in the DFT code, second variation missed by up to 0.13 meV, which was half of that crystal's measured value, and gave the wrong sign for one with a tiny anisotropy. r²SCAN has no unique form for spins that can tilt. On 60 random magnets with small cells, in the DFT code but with older PAW data and coarser k-meshes, the spin–orbit part in its multicollinear form, which we trust less, differed from the projected form's by a median of 21%, and had the other sign for 6."}, "notes": ["With so heavy an element, second variation can be a third off a self-consistent result.", "None of the insulators with first-row d³ or high-spin d⁵ ions that we set against measurement had a measured anisotropy over 0.3 meV per magnetic atom. Where the calculated one was larger, PBE and r²SCAN have differed by as much as a factor of two or three.", "The anisotropy is for 0 K, and includes the dipolar energy. We haven't tested the orbital moments against measurements.", "An element's sites are numbered as they come in the structure.", "The remaining notes are on the crystal's structure and ground state.", "In our tests on oxides, the gap in r²SCAN with a U missed measured ones by 0.5 eV on average, and was about as often too wide as too narrow.", "With spin–orbit coupling a gap in r²SCAN+U is usually too narrow, so it needn't be nearer the real one than the gap without.", "r²SCAN+U can choose the wrong magnetic order, or give one to a crystal that really has none."], "values": {"anisotropy_constant_MJ_per_m3": 1.05, "anisotropy_energy_meV_per_magnetic_atom": 0.45, "easy_axis": "[302]", "hard_axis": "[−0.01 0 1]", "direction_is_clear_of_the_known_error": true, "orbital_moments_μB": {"spins along [302]": {"Fe": 0.017, "O3": 0.0}, "spins along b": {"Fe": 0.016, "O3": -0.002}}}, "structure": {"cell": {"a": 9.074, "b": 10.951, "c": 6.173, "beta": 116.18}, "sites": [["Bi", "4e", 0, 0.1012, 0.25], ["Fe", "8f", 0.1311, 0.4211, 0.1665], ["Ga", "4e", 0, 0.804, 0.25], ["O", "8f", 0.1005, 0.2566, 0.0542], ["O", "8f", 0.1236, 0.4449, 0.4671], ["O", "8f", 0.1234, 0.0743, 0.6819]], "relaxed_in": "r²SCAN+U (U = 2.5 eV on Fe)", "starting_structure": "a calculated one from the Alexandria database"}, "ground_state": {"method": "r²SCAN+U", "program": "dft", "energy_above_hull_meV_per_atom": 119, "magnetic_order": "antiferromagnetic"}, "notes_on_the_results": {"notes": ["In the calculated order, spins are parallel out to 2.93 Å, and opposed in all of the Fe–Fe pairs at 2.98 Å and in all at 3.54 Å. The real crystal's pattern can be another.", "Spin–orbit coupling is added to the collinear state by second variation. In r²SCAN the spin moments within atomic spheres are Fe ±3.70, O1 ±0.13, O2 ±0.08, O3 ±0.08 μB. This calculation leaves out the U, so its moments and gap differ from the ground state's. Without spin–orbit coupling, and on a rough k-mesh, the gap is about 1.8 eV.", "The easiest direction is [302]. Spins along b cost 0.45 meV per magnetic atom more, and along [−0.01 0 1], the hardest, 0.56. The barrier between the first two is K = 1.05 MJ/m³, to within about 0.01 from the k-points and their smearing.", "In meV per magnetic atom, the energy along b less that along [302] is made of +0.46 from spin–orbit coupling in second variation and −0.01 from the dipolar fields between the atoms (without a sample's shape). Half the change in each element's spin–orbit energy is Bi +0.09, Fe +0.37, Ga +0.00, O +0.01. That splits what two elements cause together equally between them, and would add up to the first part if second order were exact.", "Orbital moments are means over a site's atoms, projected on orthogonalised (Löwdin) atomic orbitals, in second variation, and positive where parallel to the atom's spin.", "The dipolar part is summed over the spin density of the run without spin–orbit coupling. It leaves out each atom's field on itself, taking an atom to be all the points that lie nearest to it.", "In its projected form, r²SCAN sees the spin density only along the direction that is being tested, so a tilt of the spins away from that direction has no exchange field. Symmetry lets the spins cant when they lie along some of these directions. The projected form leaves out the energy of that canting, which can exceed the whole anisotropy, and reverse its sign. Second variation in the multicollinear form, which includes canting but can also give an ion a false anisotropy, above all one of spin ½, would make the whole energy along b less that along [302] +0.80 meV per magnetic atom, in place of +0.45.", "The finest k-mesh has 288 points, with a smearing of 0.05 eV. The directions are compared by their free energies at that smearing. The PAW data and the cutoff, of 594 eV, are the defaults of the DFT code."]}, "run_times": {"this_property": ["r²SCAN single point (20 atoms, 36 k-points, spin-polarised): 62 s on 4 vCPUs (Intel Xeon).", "NumPy and SciPy, dipolar sum over the spin density: 24 s on 4 vCPUs (Intel Xeon).", "r²SCAN single point with force-theorem magnetic anisotropy, continued from the converged state, 2 runs (20 atoms, 36 k-points, 288-point k-mesh for the non-self-consistent bands, spin-polarised): 7.5 to 9.6 min each on 4 vCPUs (Intel Xeon).", "Together these used 74 vCPU-minutes."]}}